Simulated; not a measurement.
{"formula": "CoMnCr4S8", "space_group": "F-43m", "property": "lattice thermal conductivity", "of": {"temperature_K": 300}, "method": {"name": "the phonons' Boltzmann equation with three-phonon, four-phonon and isotope scattering but none by spins, and wave-like tunnelling between branches, on forces from r²SCAN", "program": "The DFT code, phono3py 4.13 and FourPhonon 1.3, with our own scripts for the force constants", "known_error": "In our test of r²SCAN near 300 K on 44 crystals that are bonded in three dimensions, it lay typically 13% above single crystals' measured values and 50% above polycrystals', and one in ten was off by a factor of 2. None of those was a metal or a magnet, or held hydrogen."}, "notes": ["The conductivity is a mean over directions, for the perfect lattice as it is at 0 K, whether or not that survives to this temperature.", "The force constants were fitted to the forces in 56 randomly displaced supercells, with Born charges found by perturbation theory with PBEsol+U, on the crystal as relaxed in that, with a U of 3.32 eV on Co, 2.8 eV on Cr and 3.9 eV on Mn.", "The forces are those of the ferrimagnetic state that was calculated, at 0 K. Heat that the spins carry is left out, and so is their scattering of phonons. That scattering would lower the lattice's part, above all where the spins are disordered. In our test at 300 K, MnF₂, MnO and MnTe, and NiO and Fe₂O₃ with a U, came out at 0.7 to 1.4 times their measured conductivities, but Cr₂O₃ at 3.4 times.", "The strongest bonds set the cubic forces' share, which says little of a loosely held atom.", "The carriers' medians are weighted by the heat that each mode carries, and that of the free path needn't be the product of the other two. These medians follow whichever modes still carry the heat, so more scattering can raise them.", "Branches are counted from the lowest at each wavevector.", "The phonons' mesh has 729 wavevectors, and a listed mode's share of the heat is that of all its equivalent wavevectors together. The modes nearest Γ also stand for the longer waves that the mesh misses, so their shares, and those of the lowest frequencies, depend on the mesh.", "Tunnelling between branches is in the conductivity, and is left out of the shares of the heat and of the medians.", "The crystal is taken as perfectly ordered, and any mixing of its elements on one kind of site, as in a solid solution, would usually lower the conductivity, and greatly if their masses differ widely.", "An element's sites are numbered in the order in which the structure lists them.", "The heat capacity and the diffusivity too are the vibrations' alone.", "Wavevectors q are in the reciprocal axes of the conventional cell.", "The remaining notes are on the crystal's structure and ground state.", "r²SCAN's large moments can open a gap in a chalcogenide or pnictide of Fe, Co or Ni that is really a metal, as FeSe is, though a real gap may also be over twice as wide.", "r²SCAN can choose the wrong magnetic order, or give one to a crystal that really has none."], "structure": {"cell": {"a": 10.012}, "sites": [["Co", "4a", 0, 0, 0], ["Mn", "4c", 0.25, 0.25, 0.25], ["Cr", "16e", 0.6258, 0.6258, 0.6258], ["S", "16e", 0.3859, 0.3859, 0.3859], ["S", "16e", 0.8671, 0.8671, 0.8671]], "relaxed_in": "r²SCAN", "starting_structure": "a calculated one from the Materials Project"}, "values": {"conductivity_W_per_m_K": 20, "isotopically_pure_conductivity_W_per_m_K": 20, "conductivity_in_100_nm_grains_W_per_m_K": 8.1, "frequency_below_which_heat_is_carried_in_100_nm_grains_cm-1": {"50%": 86, "90%": 199}, "percent_of_heat_by_the_lowest_three_branches_in_100_nm_grains": 68, "lattice_thermal_diffusivity_mm2_per_s": 9.9, "isochoric_heat_capacity_MJ_per_m3_K": 2.04, "heat_carriers": {"median_free_path_nm": 190, "median_speed_km_per_s": 3.2, "median_lifetime_ps": 41, "percent_of_heat_capacity_that_carries_half_the_heat": 0.72}, "frequency_below_which_heat_is_carried_cm-1": {"50%": 64, "90%": 142}, "percent_of_heat_by_frequency_cm-1": {"0 to 40": 23, "40 to 60": 26, "60 to 80": 21, "80 to 100": 12, "100 to 120": 5, "120 to 140": 3, "140 to 160": 2, "160 to 180": 3, "180 to 200": 1, "over 200": 4}, "percent_of_heat_by_branch": {"1": 24, "2": 34, "3": 28, "4": 2, "5": 2, "6": 1, "7 to 42": 10}, "modes_that_carry_the_most_heat": [{"branch": 3, "at": "q = (1/9, 1/9, 1/9)", "equivalent_wavevectors": 8, "frequency_cm-1": 41, "speed_km_per_s": 6.3, "lifetime_ps": 130, "percent_of_heat": 8.3}, {"branch": 3, "at": "q = (1/3, 1/9, 1/9)", "equivalent_wavevectors": 24, "frequency_cm-1": 74, "speed_km_per_s": 5.8, "lifetime_ps": 41, "percent_of_heat": 4.7}, {"branch": 2, "at": "q = (1/9, 1/9, 1/9)", "equivalent_wavevectors": 8, "frequency_cm-1": 20, "speed_km_per_s": 3.1, "lifetime_ps": 260, "percent_of_heat": 4.1}, {"branch": 1, "at": "q = (1/9, 1/9, 1/9)", "equivalent_wavevectors": 8, "frequency_cm-1": 20, "speed_km_per_s": 3.1, "lifetime_ps": 260, "percent_of_heat": 4.1}, {"branch": 1, "at": "q = (2/9, 0, 0)", "equivalent_wavevectors": 6, "frequency_cm-1": 26, "speed_km_per_s": 3.5, "lifetime_ps": 290, "percent_of_heat": 4.0}, {"branch": 2, "at": "q = (2/9, 0, 0)", "equivalent_wavevectors": 6, "frequency_cm-1": 26, "speed_km_per_s": 3.5, "lifetime_ps": 290, "percent_of_heat": 4.0}, {"branch": 2, "at": "q = (2/9, 2/9, 0)", "equivalent_wavevectors": 12, "frequency_cm-1": 37, "speed_km_per_s": 3.5, "lifetime_ps": 160, "percent_of_heat": 3.8}, {"branch": 2, "at": "q = (1/3, 1/9, 1/9)", "equivalent_wavevectors": 24, "frequency_cm-1": 41, "speed_km_per_s": 3.2, "lifetime_ps": 92, "percent_of_heat": 3.3}], "heat_capacity_weighted_anharmonic_linewidth_percent_of_frequency": 0.53, "cubic_forces_at_classical_thermal_displacements_percent_of_harmonic": 16, "four_phonon_percent_of_heat_carrying_phonons_scattering": 4, "tunnelling_percent_of_conductivity": 1}, "ground_state": {"method": "r²SCAN", "program": "dft", "energy_above_hull_meV_per_atom": 1, "magnetic_order": "ferrimagnetic"}, "notes_on_the_results": {"notes": ["The conductivity would be 4% higher without four-phonon scattering, and 1% lower in the relaxation-time approximation.", "Our own correction for the longest sound waves, which phono3py's mesh samples poorly, gives 14% of the conductivity.", "The grains' walls are taken to scatter every phonon. The conductivity in grains includes 0.25 W/(m K) of tunnelling, which was calculated again with the walls' scattering added to the modes' widths.", "By the fitted force constants, the lowest optical mode at Γ is 138 cm⁻¹, with 59% of its kinetic energy on Cr and 41% on S (24% on S1 and 18% on S2); and the lowest mode of the waves that double the cell, at L, is 75 cm⁻¹, moving the atoms mostly across the wavevector, with 45% of its kinetic energy on S (25% on S1 and 20% on S2), 40% on Cr and 11% on Mn. A mode can be low because its atoms are heavy, so these shares needn't show which atom is held most loosely.", "A separate calculation of its harmonic spectrum, by frozen waves, found no imaginary mode at its own wavevectors."]}, "run_times": {"this_property": ["Drawing of randomly displaced supercells: 1 s on 4 vCPUs (Intel Xeon).", "r²SCAN single point, 60 runs (spin-polarised): from 17 s (42 atoms, 9 k-points) to 83 s (70 atoms, 16 k-points) on 16 vCPUs, summing to 37 min.", "PBEsol+U single point, 5 runs (14 atoms, spin-polarised): from 8 s (3×3×3 k-mesh, light settings) to 21 s (6×6×6 k-mesh) on 4 vCPUs (AMD EPYC), summing to 62 s.", "PBEsol+U search for the lowest filling of the orbitals, 2 runs (14 atoms, 2×2×2 k-mesh, spin-polarised, light settings): 5 to 14 s each on 4 vCPUs (AMD EPYC).", "PBEsol+U relaxation (14 atoms, 4×4×4 k-mesh, spin-polarised, 4 steps): 20 s on 4 vCPUs (AMD EPYC).", "PBEsol+U single point with band energies, 3 runs (14 atoms, 6×6×6 k-mesh, spin-polarised): from 24 s (bands at 11 k-points) to 32 s (bands at 30 k-points) on 4 vCPUs (AMD EPYC), summing to 83 s.", "PBEsol+U DFPT permittivity and Born charges with their ground state (14 atoms, 5×5×5 k-mesh, further k-points of its own for the field's response, spin-polarised): 46 s on 16 vCPUs (AMD EPYC).", "phono3py and FourPhonon, phonon Boltzmann transport with three-phonon scattering and randomly sampled four-phonon processes, after a fit of force constants to given forces (14 atoms, 729 three-phonon q-points): 2.2 min on 16 vCPUs (AMD EPYC).", "Together these used 11 vCPU-hours."]}}